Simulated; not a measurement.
{"formula": "NbN", "space_group": "P-62m", "property": "Bader charges", "method": {"name": "r²SCAN, with Bader's analysis of the density", "program": "our DFT code", "known_error": "In our tests on over 100 crystals, our DFT code's and VASP's mean charges of an element differed by 0.01 e in the median, and by about 0.3 e at most, in perchlorates, where our DFT code's match a calculation with all the electrons."}, "notes": ["Sites are numbered by element in the order of the structure's list, and are given only where an element's atoms differ by 0.05 e or more.", "A Bader charge is not an oxidation state: in a salt it's usually smaller, and in an alloy it also counts how the atoms share the space.", "Our own script averages the atoms' charges, and gives any maximum of the density on a bond between two like atoms of a non-metal or metalloid to those atoms.", "Electrons between the atoms, as in an electride, count as an atom's unless the density has a maximum there."], "values": {"mean_charges_e": {"Nb": 1.64, "N": -1.64}, "charges_of_unlike_sites_e": {"Nb1": 1.28, "Nb2": 1.81}, "mean_basin_volumes_Å3": {"Nb": 12.6, "N": 10.3}}, "structure": {"cell": {"a": 5.225, "c": 2.909}, "sites": [["Nb", "1a", 0, 0, 0], ["Nb", "2d", "1/3", "2/3", 0.5], ["N", "3f", 0.3907, 0, 0]], "relaxed_in": "r²SCAN", "starting_structure": "a calculated one from the Alexandria database"}, "ground_state": {"method": "r²SCAN", "program": "our DFT code", "energy_above_hull_meV_per_atom": 0, "magnetic_order": "none"}, "run_times": {"this_property": ["Our DFT code, r²SCAN single point with Bader charges (6 atoms, 1,700 k-points): 16 s on 4 vCPUs (AMD EPYC)."]}}